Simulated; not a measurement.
{"series": "Core levels after a step on hydroxylated monoclinic HfO₂(-111), with 2.3 terminal OH and 2.3 bridging OH per nm²: M(C₅H₅)(NMe₂)₃ binds at O–H and loses NMe₂ as HNMe₂", "what_changes": "the central atom M", "about": "These values are gathered from the members' own records, and the series may have further members that aren't given here. A pair of members is compared in the methods that have both. The methods disagree on it if two put it in opposite orders, each by more than any stated margin, and it's otherwise too close to tell if one is within that margin. Signs are counted likewise. A percentage is null where the mean size is within the margin. Agreement between methods doesn't show that they're right.", "quantities": [{"quantity": "N 1s binding energy from the clean face's vacuum level, in eV", "methods_and_checks": ["Plane-wave PAW DFT in VASP 6.6.1, as the difference of total energies with and without a core hole, corrected on a surface for the hole's periodic images. Each functional takes the same structure, which r²SCAN+rVV10 in our DFT code relaxed, mostly from a learned potential's proposal. Each element's binding energies are tied to one measured line, so the functionals' agreement on their size shows little, and it's their changes between members that test them. The runs have a frozen core, and on our test molecules r²SCAN's 2p shifts of Al, Si, P and S were on average 6 to 7% larger than all-electron PySCF's, by up to 0.6 eV, and some metals' were off by as large a share or more. A small shift whose initial- and final-state parts nearly cancel can be off by a larger one. A member with unlike atoms of an element gives the sort that its note names. Unless the quantity names an element, that atom can be of another element from one member to the next, as the one that binds comes first. Outside metals each face has its own zero, its vacuum level, so a change of binding energy between faces includes that of their potentials, and spectra wouldn't show it as it stands. Members can differ in their site and coverage, and their own records have the known errors."], "members": [{"member": "Hf", "note": "1s of N in C9H17HfN2, bonded to 2 C and Hf, and to Hf of the surface; its own record has a doubt; its sort is unchecked against measurements", "r²SCAN": 403.07, "HSE06": 403.16, "PBEsol": 403.22}, {"member": "Zr", "note": "1s of N in C9H17N2Zr, bonded to 2 C and Zr, and to Hf of the surface; its sort is unchecked against measurements", "r²SCAN": 403.02, "HSE06": 403.12, "PBEsol": 403.18}], "agreement": {"margin": 0.1, "all methods": {"on_each_member's_sign": {"agree": 2, "disagree": 0}, "on_each_pair's_order": {"agree": 0, "disagree": 0, "too_close_to_tell": 1}}, "HSE06 against r²SCAN": {"on_each_member's_sign": {"agree": 2, "disagree": 0}, "on_each_pair's_order": {"agree": 0, "disagree": 0, "too_close_to_tell": 1}, "mean_difference": 0.095, "mean_absolute_difference_as_percent_of_the_mean_size": 0.0, "mean_absolute_difference_in_changes_between_members_as_percent_of_their_mean_size": null}, "PBEsol against r²SCAN": {"on_each_member's_sign": {"agree": 2, "disagree": 0}, "on_each_pair's_order": {"agree": 0, "disagree": 0, "too_close_to_tell": 1}, "mean_difference": 0.155, "mean_absolute_difference_as_percent_of_the_mean_size": 0.0, "mean_absolute_difference_in_changes_between_members_as_percent_of_their_mean_size": null}}}, {"quantity": "C 1s binding energy from the clean face's vacuum level, in eV", "methods_and_checks": ["Plane-wave PAW DFT in VASP 6.6.1, as the difference of total energies with and without a core hole, corrected on a surface for the hole's periodic images. Each functional takes the same structure, which r²SCAN+rVV10 in our DFT code relaxed, mostly from a learned potential's proposal. Each element's binding energies are tied to one measured line, so the functionals' agreement on their size shows little, and it's their changes between members that test them. The runs have a frozen core, and on our test molecules r²SCAN's 2p shifts of Al, Si, P and S were on average 6 to 7% larger than all-electron PySCF's, by up to 0.6 eV, and some metals' were off by as large a share or more. A small shift whose initial- and final-state parts nearly cancel can be off by a larger one. A member with unlike atoms of an element gives the sort that its note names. Unless the quantity names an element, that atom can be of another element from one member to the next, as the one that binds comes first. Outside metals each face has its own zero, its vacuum level, so a change of binding energy between faces includes that of their potentials, and spectra wouldn't show it as it stands. Members can differ in their site and coverage, and their own records have the known errors."], "members": [{"member": "Hf", "note": "1s of C in C9H17HfN2, bonded to 3 H and N; its own record has a doubt; its sort is unchecked against measurements", "r²SCAN": 290.23, "HSE06": 290.28, "PBEsol": 290.18}, {"member": "Zr", "note": "1s of C in C9H17N2Zr, bonded to 3 H and N; its sort is unchecked against measurements", "r²SCAN": 290.24, "HSE06": 290.29, "PBEsol": 290.18}], "agreement": {"margin": 0.1, "all methods": {"on_each_member's_sign": {"agree": 2, "disagree": 0}, "on_each_pair's_order": {"agree": 0, "disagree": 0, "too_close_to_tell": 1}}, "HSE06 against r²SCAN": {"on_each_member's_sign": {"agree": 2, "disagree": 0}, "on_each_pair's_order": {"agree": 0, "disagree": 0, "too_close_to_tell": 1}, "mean_difference": 0.05, "mean_absolute_difference_as_percent_of_the_mean_size": 0.0, "mean_absolute_difference_in_changes_between_members_as_percent_of_their_mean_size": null}, "PBEsol against r²SCAN": {"on_each_member's_sign": {"agree": 2, "disagree": 0}, "on_each_pair's_order": {"agree": 0, "disagree": 0, "too_close_to_tell": 1}, "mean_difference": -0.055, "mean_absolute_difference_as_percent_of_the_mean_size": 0.0, "mean_absolute_difference_in_changes_between_members_as_percent_of_their_mean_size": null}}}, {"quantity": "shift from the substrate's own line, of a surface atom that the species has changed, in eV", "methods_and_checks": ["Plane-wave PAW DFT in VASP 6.6.1, as the difference of total energies with and without a core hole, corrected on a surface for the hole's periodic images. Each functional takes the same structure, which r²SCAN+rVV10 in our DFT code relaxed, mostly from a learned potential's proposal. Each element's binding energies are tied to one measured line, so the functionals' agreement on their size shows little, and it's their changes between members that test them. The runs have a frozen core, and on our test molecules r²SCAN's 2p shifts of Al, Si, P and S were on average 6 to 7% larger than all-electron PySCF's, by up to 0.6 eV, and some metals' were off by as large a share or more. A small shift whose initial- and final-state parts nearly cancel can be off by a larger one. A member with unlike atoms of an element gives the sort that its note names. Unless the quantity names an element, that atom can be of another element from one member to the next, as the one that binds comes first. Outside metals each face has its own zero, its vacuum level, so a change of binding energy between faces includes that of their potentials, and spectra wouldn't show it as it stands. Members can differ in their site and coverage, and their own records have the known errors."], "members": [{"member": "Hf", "note": "4f7/2 of surface Hf bonded to 6 O, and to N of the species; its own record has a doubt; its sort is unchecked against measurements", "r²SCAN": 0.0, "HSE06": 0.02, "PBEsol": -0.01}, {"member": "Zr", "note": "4f7/2 of surface Hf bonded to 6 O, and to N of the species; its sort is unchecked against measurements", "r²SCAN": 0.0, "HSE06": 0.02, "PBEsol": -0.01}], "agreement": {"margin": 0.1, "all methods": {"on_each_member's_sign": {"agree": 0, "disagree": 0, "too_close_to_tell": 2}, "on_each_pair's_order": {"agree": 0, "disagree": 0, "too_close_to_tell": 1}}, "HSE06 against r²SCAN": {"on_each_member's_sign": {"agree": 0, "disagree": 0, "too_close_to_tell": 2}, "on_each_pair's_order": {"agree": 0, "disagree": 0, "too_close_to_tell": 1}, "mean_difference": 0.02, "mean_absolute_difference_as_percent_of_the_mean_size": null, "mean_absolute_difference_in_changes_between_members_as_percent_of_their_mean_size": null}, "PBEsol against r²SCAN": {"on_each_member's_sign": {"agree": 0, "disagree": 0, "too_close_to_tell": 2}, "on_each_pair's_order": {"agree": 0, "disagree": 0, "too_close_to_tell": 1}, "mean_difference": -0.01, "mean_absolute_difference_as_percent_of_the_mean_size": null, "mean_absolute_difference_in_changes_between_members_as_percent_of_their_mean_size": null}}}]}